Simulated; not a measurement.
{"material": "amorphous Al₉₅Ta₅ oxide", "family": "amorphous high-κ oxides", "design": {"base": "Al", "second": "Ta", "second_percent": 5, "third": null, "third_percent": 0, "fourth": null, "fourth_percent": 0, "nitrogen": 0}, "nominal_atomic_percent": {"Al": 37.25, "O": 60.78, "Ta": 1.96}, "method": "One cell of this glass, which learned potentials quenched from the melt and DFT then relaxed. One cell's values scatter about the glass's. Springs kept the hot anions from pairing. So fast a quench leaves more disorder than a real glass has, and the composition may really crystallise or unmix. VASP then calculated the cells in r²SCAN+rVV10 at one k-point, without spin. A cell counts as relaxed if no force is over 0.15 eV/Å. A learned potential proposes how the ions follow a strain or a field, and directions in which it slides are pinned. That can leave one cell's modulus a fifth too high. The moduli are Voigt's averages, an upper bound. Neighbours are counted within 1.32 times the cation's usual distance to its three nearest anions, and their means are over the cations. The mean bond length averages each kind of bond's median. The formation energy is from the elements' crystals and molecules, whose runs had their own cutoff and k-meshes, with no correction. The electrons' responses are plain r²SCAN's. The spectrum is of independent electrons on a finer mesh, with the empty bands raised by HSE06's shift. Tauc's line is fitted where α is 30,000 to 200,000 per cm, and no gap is given where it ends well below the cells' lowest transitions. The index is at 633 nm, from ε∞ in a finite field, with that spectrum's dispersion.", "check_against_measurements": {"summary": "Against measurements on dense films and bulk glasses of oxides and oxynitrides, this method's mean error, and its root-mean-square error in a change, were: density 1% low and 5% (45 cases); Young's modulus 18% low and 21% (29 cases); index 1% high and 3% (34 cases); dielectric constant κ 3% low and 37% (76 cases); Tauc gap 13% low and 23% (31 cases, and 1 with no value). Over amorphous materials of all sorts, they were 1% high and 2% for 50 bond lengths, and 1% high and 13% for 53 coordination numbers. No formation energy or thermal conductivity was compared.", "properties": {"density": {"bar": "met", "least_change_taken_as_resolved": "12%"}, "Young's modulus": {"bar": "missed, with an error in a change of 21% (23% among films), against a bar of 11% and 64% for predicting no change", "least_change_taken_as_resolved": "26%"}, "refractive index": {"bar": "missed, with an error in a change of 4.1% among films, against a bar of 3.5% and 19% for predicting no change", "least_change_taken_as_resolved": "7%"}, "dielectric constant κ": {"bar": "missed, with an error in a change of 37% (45% among films), against a bar of 15% and 90% for predicting no change", "least_change_taken_as_resolved": "57%"}, "Tauc gap": {"bar": "missed, with an error in a change of 23%, against a bar of 9% and 39% for predicting no change", "least_change_taken_as_resolved": "26%"}, "mean bond length": {"bar": "missed, with an error in a change of 2.7% among films, against a bar of 2% and 22% for predicting no change", "least_change_taken_as_resolved": "4%"}, "mean coordination number": {"bar": "missed, with an error in a change of 13% (15% among films), against a bar of 10% and 69% for predicting no change", "least_change_taken_as_resolved": "17%"}}}, "atoms_in_the_cell": {"Al": 38, "O": 62, "Ta": 2}, "density_g_per_cm3": 3.607, "youngs_modulus_gpa": 159.95, "mean_coordination": 4.575, "mean_bond_length_angstrom": 1.812, "formation_energy_ev_per_atom": -3.234, "static_dielectric_constant": 8.886, "refractive_index": 1.714, "bulk_modulus_gpa": 108.692, "shear_modulus_gpa": 63.739, "electronic_dielectric_constant": 2.889, "hse06_gap_between_levels_at_gamma_ev": 5.635, "failures": [], "structure_from_the_learned_potential": {"cubic_cell_side_angstrom": 10.3, "positions_angstrom": {"Al": [[4.358, 0.186, 2.611], [2.334, 9.134, 6.21], [2.431, 6.708, 1.702], [9.701, 3.328, 8.567], [3.44, 2.624, 9.311], [6.634, 2.383, 9.078], [2.3, 0.501, 0.375], [4.979, 5.949, 6.151], [9.265, 2.597, 3.483], [1.523, 1.302, 7.581], [6.112, 2.82, 1.93], [8.914, 0.432, 8.201], [8.814, 3.612, 0.976], [1.45, 5.504, 9.693], [0.165, 7.777, 7.946], [8.773, 6.594, 10.135], [0.501, 7.532, 4.054], [7.138, 4.323, 4.788], [4.144, 10.277, 8.314], [6.703, 5.546, 1.89], [9.983, 0.446, 5.124], [8.097, 8.489, 6.146], [5.051, 1.867, 4.851], [1.558, 3.519, 1.497], [2.5, 4.268, 6.992], [2.285, 4.881, 4.375], [1.154, 9.641, 2.663], [2.194, 1.944, 3.987], [9.57, 9.533, 0.263], [5.217, 4.991, 9.713], [3.669, 7.706, 3.899], [3.16, 7.165, 8.483], [5.419, 9.097, 5.51], [7.152, 0.196, 0.715], [6.111, 7.711, 8.575], [10.065, 4.78, 5.661], [7.493, 5.107, 7.701], [7.369, 1.373, 5.972]], "O": [[2.49, 0.53, 2.867], [5.927, 0.501, 5.571], [6.398, 2.879, 5.438], [6.313, 4.767, 3.376], [1.889, 8.127, 7.597], [6.544, 7.304, 2.056], [7.247, 8.718, 4.577], [4.38, 8.639, 9.036], [3.677, 4.294, 9.583], [3.391, 1.948, 5.215], [3.952, 9.629, 6.686], [5.491, 6.685, 10.184], [10.289, 6.549, 9.243], [4.771, 6.474, 7.836], [8.907, 7.995, 0.829], [1.252, 3.854, 5.826], [2.604, 6.97, 10.159], [4.836, 7.361, 5.189], [6.307, 1.75, 0.475], [6.612, 9.058, 9.911], [8.885, 4.085, 4.548], [6.728, 5.453, 6.128], [2.51, 2.725, 7.811], [8.536, 0.542, 9.937], [1.265, 7.886, 2.403], [4.395, 9.409, 4.005], [5.968, 9.736, 1.934], [8.302, 5.337, 1.018], [10.27, 9.397, 3.987], [2.14, 5.638, 8.005], [1.592, 5.233, 1.195], [10.179, 1.732, 7.977], [9.874, 9.238, 8.756], [9.104, 7.186, 3.461], [1.218, 0.223, 6.225], [5.78, 4.314, 0.98], [8.773, 10.135, 6.454], [9.127, 4.46, 7.256], [2.13, 8.193, 4.779], [6.256, 4.106, 8.533], [2.275, 3.506, 3.167], [8.319, 3.177, 9.644], [10.202, 3.078, 1.924], [4.834, 1.584, 8.73], [7.496, 1.554, 7.743], [9.49, 7.476, 6.488], [3.901, 7.792, 2.063], [0.47, 1.74, 4.138], [3.835, 10.074, 0.843], [3.037, 6.086, 3.354], [8.463, 10.07, 1.959], [0.567, 3.938, 9.663], [3.624, 4.873, 5.751], [7.846, 2.848, 2.301], [8.513, 1.429, 4.646], [0.75, 5.889, 4.682], [5.091, 1.819, 3.02], [7.604, 6.556, 8.727], [6.553, 8.494, 7.026], [0.803, 10.113, 0.962], [2.452, 0.42, 8.866], [2.49, 2.25, 0.521]], "Ta": [[5.065, 8.42, 0.718], [7.929, 8.407, 2.798]]}}, "structure_relaxed_by_dft": {"cubic_cell_side_angstrom": 10.308, "positions_angstrom": {"Al": [[4.324, 0.166, 2.601], [2.325, 9.125, 6.213], [2.453, 6.711, 1.701], [9.744, 3.329, 8.607], [3.452, 2.613, 9.32], [6.664, 2.373, 9.065], [2.27, 0.49, 0.326], [5.004, 5.952, 6.138], [9.262, 2.603, 3.503], [1.538, 1.317, 7.543], [6.097, 2.756, 1.902], [8.938, 0.438, 8.174], [8.784, 3.629, 1.006], [1.461, 5.514, 9.711], [0.167, 7.775, 7.958], [8.785, 6.613, 10.156], [0.521, 7.516, 4.023], [7.156, 4.352, 4.827], [4.149, 10.279, 8.291], [6.733, 5.589, 1.967], [9.984, 0.429, 5.105], [8.101, 8.489, 6.154], [5.038, 1.863, 4.844], [1.526, 3.521, 1.457], [2.521, 4.27, 6.991], [2.281, 4.872, 4.372], [1.143, 9.66, 2.643], [2.183, 1.949, 3.981], [9.562, 9.558, 0.241], [5.24, 4.962, 9.822], [3.672, 7.704, 3.906], [3.174, 7.155, 8.476], [5.419, 9.099, 5.505], [7.125, 0.167, 0.681], [6.11, 7.702, 8.57], [10.08, 4.79, 5.692], [7.518, 5.107, 7.762], [7.367, 1.376, 5.944]], "O": [[2.474, 0.525, 2.886], [5.92, 0.501, 5.566], [6.398, 2.878, 5.389], [6.345, 5.04, 3.527], [1.891, 8.112, 7.6], [6.59, 7.361, 2.01], [7.267, 8.714, 4.577], [4.378, 8.65, 9.029], [3.708, 4.267, 9.646], [3.377, 1.957, 5.216], [3.947, 9.621, 6.672], [5.482, 6.674, 10.176], [10.304, 6.547, 9.257], [4.773, 6.519, 7.804], [8.957, 8.016, 0.832], [1.262, 3.86, 5.838], [2.629, 6.983, 10.168], [4.852, 7.368, 5.183], [6.321, 1.751, 0.448], [6.61, 9.032, 9.911], [8.898, 4.067, 4.601], [6.738, 5.427, 6.209], [2.533, 2.73, 7.815], [8.496, 0.522, 9.894], [1.304, 7.912, 2.39], [4.39, 9.413, 4.001], [5.92, 9.766, 1.891], [8.294, 5.355, 1.021], [10.253, 9.388, 3.956], [2.172, 5.619, 8.035], [1.593, 5.249, 1.202], [10.207, 1.738, 7.988], [9.896, 9.251, 8.752], [9.135, 7.166, 3.429], [1.206, 0.207, 6.216], [5.784, 4.33, 1.101], [8.782, 10.139, 6.444], [9.154, 4.465, 7.307], [2.122, 8.186, 4.783], [6.282, 4.114, 8.62], [2.251, 3.506, 3.15], [8.354, 3.167, 9.673], [10.176, 3.081, 1.934], [4.849, 1.568, 8.727], [7.524, 1.586, 7.708], [9.489, 7.473, 6.508], [3.952, 7.762, 2.084], [0.462, 1.739, 4.146], [3.767, 10.044, 0.846], [3.019, 6.092, 3.359], [8.439, 10.104, 1.928], [0.615, 3.925, 9.703], [3.637, 4.879, 5.747], [7.798, 2.913, 2.353], [8.506, 1.398, 4.618], [0.747, 5.884, 4.681], [5.065, 1.807, 3.007], [7.621, 6.576, 8.755], [6.559, 8.51, 7.031], [0.777, 10.142, 0.95], [2.454, 0.419, 8.837], [2.475, 2.23, 0.511]], "Ta": [[5.032, 8.421, 0.689], [7.975, 8.428, 2.792]]}}, "run_times": ["melt and quench on the learned potential PET-MAD-S 1.6 (with VASP's single points, to correct its pressure), 6 runs (102 atoms): 7,473 to 7,563 s each on 4 vCPUs (AMD EPYC).", "r²SCAN+rVV10 relaxation in VASP, 6 runs (102 atoms): 227 to 491 s each on 16 vCPUs (AMD EPYC).", "r²SCAN response to a field in VASP, 4 runs (102 atoms): 699 to 1,402 s each on 16 vCPUs (AMD EPYC).", "r²SCAN+rVV10 force constants in VASP, 4 runs (102 atoms): 402 to 657 s each on 16 vCPUs (AMD EPYC).", "r²SCAN+rVV10 elastic constants in VASP, 6 runs (102 atoms): 516 to 1,058 s each on 16 vCPUs (AMD EPYC, Intel Xeon).", "HSE06 levels in VASP, 4 runs (102 atoms): 90 to 175 s each on 16 vCPUs (AMD EPYC).", "r²SCAN optical spectrum in VASP, 4 runs (102 atoms): 460 to 965 s each on 16 vCPUs (AMD EPYC, Intel Xeon)."]}